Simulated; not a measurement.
{"formula": "Li4Gd3Si4", "space_group": "Immm", "property": "Mössbauer parameters", "of": {"nucleus": "155Gd"}, "method": {"name": "r²SCAN", "program": "dft", "known_error": "In our tests its isomer shifts missed 17 measured ones by 0.02 mm/s on average, of a range of 0.7."}, "notes": ["The parameters are for atoms at rest. Velocities are for the γ ray of 86.5 keV. The coupling is eQVzz, for the ground level's tabulated quadrupole moment Q of +1270 mb (Stone, IAEA, INDC(NDS)-0833, 2021). A site's number counts its element's sites in the structure's order.", "The isomer shift is against a source in SmPd₃, from the density at the nucleus by a straight line that is fitted to the measured shifts of 17 sites. Thirteen of those sites are in closely related silicides, and none is in an oxide. In our tests on three metals, Vzz was 0.4 to 1.6 times the measured one.", "Spin–orbit coupling is left out, which can move the gradients at and beside Gd. In our tests it moved some heavy elements' by next to nothing, and Bi's in Bi₂Se₃ by over half.", "The gradients are those of the magnetic state, whose order, uneven filling of the orbitals or slight distortion can give a site a gradient or an asymmetry that the structure's symmetry forbids.", "The remaining notes are on the crystal's structure and ground state.", "r²SCAN can choose the wrong magnetic order in a metal."], "caution": "The crystal's structure or ground state is in some doubt; see the notes after the results.", "values": {"sites": {"Gd1": {"isomer_shift_mm_per_s": 0.47, "quadrupole_coupling_mm_per_s": 4.98, "Vzz_1e21_V_per_m2": 11.3, "asymmetry": 0.04, "Vzz_axis": "along a"}, "Gd2": {"isomer_shift_mm_per_s": 0.48, "quadrupole_coupling_mm_per_s": 4.11, "Vzz_1e21_V_per_m2": 9.33, "asymmetry": 0.26, "Vzz_axis": "along b"}}, "mean_isomer_shift_mm_per_s": 0.48}, "structure": {"cell": {"a": 4.325, "b": 6.652, "c": 14.331}, "sites": [["Li", "8l", 0, 0.3084, 0.3282], ["Gd", "2a", 0, 0, 0], ["Gd", "4j", 0.5, 0, 0.3697], ["Si", "4h", 0, 0.1785, 0.5], ["Si", "4i", 0, 0, 0.2123]], "relaxed_in": "r²SCAN", "starting_structure": "a guess, made by putting other elements into another crystal's structure, and relaxing or resizing it with learned potentials"}, "ground_state": {"method": "r²SCAN", "program": "dft", "energy_above_hull_meV_per_atom": 6, "magnetic_order": "antiferromagnetic", "kind_of_order_is_decided_in_this_method": false}, "notes_on_the_results": {"notes": ["No hyperfine field is given, since in our tests at Eu and Gd its contact part was 3 to 8 times the whole measured field.", "The remaining notes are on the crystal's structure and ground state.", "The magnetic order is undecided, since the lowest states are too close to rank with confidence."]}, "run_times": {"this_property": ["r²SCAN single point with electric field gradients, 2 runs (22 atoms, spin-polarised): 17 s (216 k-points) and 26 s (462 k-points) on 16 vCPUs (AMD EPYC)."]}}